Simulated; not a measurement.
{"formula": "SrScRuO6", "space_group": "P312", "property": "lattice thermal conductivity", "of": {"temperature_K": 600}, "method": {"name": "the phonons' Boltzmann equation with three-phonon, four-phonon and isotope scattering but none by electrons or spins, and wave-like tunnelling between branches, on forces from r²SCAN", "program": "The DFT code, phono3py 4.13 and FourPhonon 1.3, with our own scripts for the force constants", "known_error": "In our tests near 300 K, some in PBEsol, crystals that were too anharmonic for this method or had imaginary modes came out at 0.3 to 4 times the measured value."}, "notes": ["The crystal is taken as perfectly ordered, and any mixing of its elements on one kind of site, as in a solid solution, would usually lower the conductivity, and greatly if their masses differ widely.", "The supercells' electrons are smeared by 0.2 eV, which weakens any anomaly that comes from the Fermi surface.", "Wavevectors q are in the reciprocal axes of the conventional cell.", "The remaining notes are on the crystal's structure and ground state.", "Without a U, r²SCAN can turn an insulating oxide or halide with moments into a metal.", "r²SCAN can give a metal moments that are too large, or that the real one lacks, and can choose the wrong order."], "caution": "Some of these results are doubtful; see the notes after them.", "values": {"conductivity_W_per_m_K": null}, "structure": {"cell": {"a": 5.277, "c": 5.287}, "sites": [["Sr", "1a", 0, 0, 0], ["Sc", "1d", "1/3", "2/3", 0.5], ["Ru", "1f", "2/3", "1/3", 0.5], ["O", "6l", 0.3872, 0.0284, 0.7025]], "relaxed_in": "r²SCAN", "starting_structure": "a calculated one from the Alexandria database"}, "ground_state": {"method": "r²SCAN", "program": "dft", "energy_above_hull_meV_per_atom": 155, "magnetic_order": "ferromagnetic", "kind_of_order_is_decided_in_this_method": false}, "notes_on_the_results": {"notes": ["The conductivity isn't settled, since at 600 K the calculated widths of its phonons are on average 9.0% of their frequencies, and we trust this perturbation theory only up to 8%. The fitted force constants give no imaginary phonon.", "The solution itself came to 1.37 W/(m K), as a mean over directions. That and the figures below may be far off, and count as no values. In our tests, crystals that were too anharmonic mostly came out at 0.4 to 0.9 times their measured conductivities, but CuI at 4 times. The force constants were fitted to the forces in 158 randomly displaced supercells, without the long-range forces of Born charges, which need a gap.", "By direction, the solution came to 1.54 W/(m K) in the plane of a and b, and 1.03 along c.", "The forces are those of the ferromagnetic state that was calculated, at 0 K. Heat that the spins carry is left out, and so is their scattering of phonons. That scattering would lower the lattice's part, above all where the spins are disordered. In r²SCAN the crystal has no gap, or one of under 0.1 eV. Heat that electrons carry, which is most of a good metal's, is left out, and so is their scattering of phonons. In our test, InAs, InSb and black phosphorus, whose calculated gaps are under 0.1 eV, came within 13% of their measured conductivities. Cu, TiC and θ-TaN came within 15% of the lattice's part in published calculations that have that scattering, but W was 4 times as high. Al was about 2 to 3.5 times as high as published even without it. TiN, HfN, TaC and NbC, which were checked for their high values, were 4 to 9 times as high as published lattice parts.", "The heat capacity is 2.73 MJ/(m³ K). In displacements as large as classical thermal motion's, the cubic forces are 25% of the harmonic ones. The strongest bonds set that figure, which says little of a loosely held atom. Over all the modes, most of which carry little heat, the phonons' widths are on average 9.0% of their frequencies. Four-phonon collisions make 16% of the scattering of those that carry the heat.", "Half of the heat is carried by phonons below 53 cm⁻¹, and nine tenths below 238, in a spectrum that reaches 722 and whose widest gap runs from 329 to 403. Half is carried by free paths of over 5.8 nm, in modes that hold 0.88% of the heat capacity. Half is carried by phonons that are faster than 2.6 km/s, and half by those that live longer than 2.0 ps. These medians follow whichever modes still carry the heat, so more scattering can raise them.", "By frequency, in steps of 100 cm⁻¹ from zero, the shares of the heat are 82, 7, 4, 1, 1 and 2%, with 3% above 600. By branch, counted from the lowest at each wavevector, the first 6 carry 25, 30, 27, 1, 1 and 2%, and the other 21 together 14%.", "These are the 8 modes with the largest shares of the heat on this mesh of 1,331 wavevectors, each with its number of equivalent wavevectors, its frequency, speed and lifetime, and their joint share: branch 3 at q = (1/11, 0, 0), ×6, 43 cm⁻¹, 6.2 km/s, 6.5 ps, 7.5%; branch 3 at q = (1/11, 0, 1/11), ×12, 50 cm⁻¹, 5.7 km/s, 3.5 ps, 5.6%; branch 2 at q = (1/11, 0, 1/11), ×12, 26 cm⁻¹, 3.3 km/s, 8.7 ps, 4.7%; branch 1 at q = (1/11, 0, 1/11), ×12, 24 cm⁻¹, 2.8 km/s, 9.3 ps, 3.6%; branch 2 at q = (1/11, 0, 0), ×6, 24 cm⁻¹, 3.5 km/s, 7.0 ps, 2.6%; branch 1 at q = (1/11, 0, 0), ×6, 15 cm⁻¹, 2.1 km/s, 14 ps, 2.0%; branch 3 at q = (1/11, 1/11, 0), ×6, 71 cm⁻¹, 5.5 km/s, 2.7 ps, 1.8%; branch 3 at q = (1/11, 0, 2/11), ×12, 64 cm⁻¹, 4.4 km/s, 2.0 ps, 1.6%. The modes nearest Γ also stand for the longer waves that the mesh misses, so their shares, and those of the lowest frequencies, depend on the mesh. The four-phonon rates are sampled at random, so the lifetime and share of a mode that is scattered mostly that way can be far off.", "It would be 13% higher without four-phonon scattering, the same with one isotope of each element, and the same by relaxation times, which treat every collision as resisting the flow. Tunnelling between modes gives 33% of it, or 0.46 W/(m K), which is left out of the shares of the heat above. Our own correction for the longest sound waves, which phono3py's mesh samples poorly, gives 8% of the conductivity. In grains of 100 nm, whose walls scatter every phonon, it is 1.27 W/(m K), or 93% as much. That includes 0.46 W/(m K) of tunnelling, which was calculated again with the walls' scattering added to the modes' widths. Of the heat in those grains, tunnelling aside, half is carried below 56 cm⁻¹ and nine tenths below 260, and the lowest three branches carry 79%. With tunnelling, the conductivity within such a grain is 1.42 W/(m K) along a, 1.42 along b and 0.97 along c. Tunnelling isn't calculated again for the mean values without four-phonon scattering and with one isotope of each element, but is held at 0.46 W/(m K).", "By the fitted force constants, the lowest optical mode at Γ is 104 cm⁻¹, with 39% of its kinetic energy on O, 24% on Sr, 20% on Ru and 16% on Sc; and the lowest mode of the waves that double the cell, at L, is 28 cm⁻¹, moving the atoms mostly perpendicular to c, with 53% of its kinetic energy on Sr, 23% on O and 15% on Ru. Under 40 cm⁻¹ the fit can be off by tens of cm⁻¹, and can hide a weak instability. A mode can be low because its atoms are heavy, so these shares needn't show which atom is held most loosely.", "At 600 K its phonons are strongly damped. Heat then also shifts their frequencies, which is left out, and can change the value by a third or more.", "A separate calculation of its harmonic spectrum, by frozen waves, found no imaginary mode at its own wavevectors.", "The remaining notes are on the crystal's structure and ground state.", "The magnetic order is undecided, since the lowest states are too close to rank with confidence.", "The Ru ions lie on a symmetry axis and, by a rough count from the net moment, may have their d level partly filled. Uniform strains that split it led to no clearly lower state, but no run started from a Jahn–Teller distortion that alternates from ion to ion. So r²SCAN could have missed a gap that needs such a distortion, or an order of the orbitals or charges.", "The ground state leaves out spin–orbit coupling, which is strong on Ru, and can change or remove the moments, and with them the order and any gap."]}, "run_times": {"this_property": ["Drawing of randomly displaced supercells: 1 s on 4 vCPUs (AMD EPYC).", "r²SCAN single point, 162 runs (spin-polarised): from 14 s (27 atoms, 50 k-points) to 3.6 min (45 atoms, 98 k-points) on 16 vCPUs, summing to 3.2 h.", "phono3py and FourPhonon, phonon Boltzmann transport with three-phonon scattering and randomly sampled four-phonon processes, after a fit of force constants to given forces (9 atoms, 1,331 three-phonon q-points): 4.0 min on 16 vCPUs (AMD EPYC).", "Together these used 52 vCPU-hours."]}}